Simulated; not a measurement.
{"formula": "Mg2TiO4", "space_group": "Fd-3m", "property": "point defect", "of": {"defect": "Al on Ti's site"}, "method": {"name": "r²SCAN supercell at one k-point, searched from several starting structures in PBEsol, relaxed in VASP, given its energies by single points in our DFT code, corrected for its size, and set against HSE06's band edges", "program": "VASP 6.6.1 for the supercells' structures, with our DFT code for their energies, our DFT code for the band edges and the permittivity, and pydefect 0.10.1 for the correction", "known_error": "Twenty-four acceptors' levels were 0.26 eV from measured ones on average, and mostly too deep, and localised holes were up to 0.8 eV too deep; formation energies were 0.5 eV off for Schottky and Frenkel pairs, nearly all in halides, and a like calculation of neutral oxygen vacancies was 0.8 eV off. All those tests but the oxygen vacancies' had VASP's energies for the supercells, and not our DFT code's. The cells weren't relaxed again in our DFT code, which would usually change the energies only slightly. A capture's relaxation and emission peak are more sensitive to that."}, "notes": ["Only the nearest neighbours are listed, so longer bonds may be left out. In such a compound of Ti, HSE06's gap may be too wide as well as too narrow, and the levels' depths err with it. The edges' error also passes into the formation energies of charged states, and of those with a shallow or localised carrier.", "The remaining notes are on the crystal's structure and ground state.", "In a wide-gap oxide of Ti, V, Nb, Ta, Mo or W, the gap in r²SCAN is typically 0 to 15% below the measured edge of absorption, by our tests."], "caution": "Some of these results are doubtful; see the notes after them.", "values": {"host_band_gap_eV": 6.3, "stable_charges": [0, -1], "further_charges_may_be_stable": true, "transition_levels": [{"charges": "0/-1", "above_valence_band_eV": 1.85, "below_conduction_band_eV": 4.45, "kind": "hole localised at the defect"}], "formation_energy_with_fermi_level_at_valence_band_top_eV": {"0": 1.76, "-1": 3.62}, "formation_energy_with_fermi_level_in_mid_gap_eV": 0.47, "growth_for_these_energies": {"favours_the_defect": "most", "chemical_potentials_from_elements_at_0_K_eV": {"Al": -6.77, "Ti": -8.06}, "in_equilibrium_with": ["O₂ gas at 1000 K and 1 bar", "solid MgO from the Materials Project", "solid MgTiO₃ from the Materials Project", "solid MgAl₂O₄ from the Materials Project"]}, "unpaired_electrons": {"0": 1, "-1": 0}, "capture_of_a_carrier": {"charge_before": 0, "captures": "electron", "zero_phonon_line_eV": 4.44, "relaxation_energy_eV": 1.33, "mean_phonon_energy_meV": 63, "huang_rhys_factor": 21.2, "classical_barrier_to_nonradiative_capture_eV": 1.83, "emission_peak_if_radiative_eV": 3.12, "emission_width_at_300_K_eV": 0.74}}, "structure": {"origin_choice": 2, "cell": {"a": 8.378}, "sites": [["Mg", "16c", 0, 0, 0], ["Ti", "8b", 0.375, 0.375, 0.375], ["O", "32e", 0.2482, 0.2482, 0.2482]], "relaxed_in": "r²SCAN", "starting_structure": "a calculated one from the Open Quantum Materials Database"}, "ground_state": {"method": "r²SCAN", "program": "our DFT code", "energy_above_hull_meV_per_atom": 0, "magnetic_order": "none"}, "notes_on_the_results": {"notes": ["Charges from +3 to −1 were calculated, in a supercell of 84 atoms whose images lie 10.3 Å apart. There, at one mean-value k-point, away from Γ, VASP relaxed 19 defect structures with PBEsol, and then, with r²SCAN, the best at each charge that the defect held. A relaxation stops, often at its first step in the second functional, once it is predicted to gain under 4 meV more in the first or 8 meV in the second, and that gain is counted. One that runs out of steps may have up to 50 meV left. The size correction (after Kumagai and Oba) uses a static permittivity of 9.6.", "Aligned by the mean electrostatic potential, HSE06's valence-band top lies 0.76 eV below r²SCAN's, and its conduction-band bottom 0.56 eV above r²SCAN's, whose gap is 4.97 eV with the supercell's settings. Unless it is said below, a deep level stays put while those edges move, so its depth changes by that edge's shift.", "The formation energies and levels are from single points in our DFT code with r²SCAN, at the same k-point, on the structures that VASP relaxed: the perfect cell's and the defect's at charges of +3, +1, 0 and −1, and also as the trapped hole distorts it. The elements' energies are our DFT code's too, as the chemical potentials are. The structures, the spins, the orbitals that decide which states count and the relaxation that follows a capture are VASP's. So are r²SCAN's own gap and band edges above, and the energy by which the perfect crystal traps a carrier, which therefore compares only roughly with the energies here. Any other structure's energy is VASP's, plus the two codes' difference at the nearest of those charges.", "At the level (0/−1) the hole is localised on a single O (one with 1 Al and 3 Mg neighbours). Its energy is taken from the orbital that it empties, in the distorted cell with that orbital filled, since r²SCAN would spread it out, and moves with the valence-band top from r²SCAN to HSE06. It isn't known whether the defect can turn positive, since no starting structure put a second hole into the first one's distortion.", "At a charge of −1, it has 4 O at 1.82 Å, where Ti had 4 O at 1.84 Å. At a charge of 0 the defect has the localised hole. 80% of its orbital is on one O. The O's bond to Al, of 1.82 Å, lengthens by 0.07 Å, and its 3 bonds to Mg, of 2.04 Å, lengthen by between 0.15 and 0.26 Å.", "At a charge of 0 the defect can capture an electron from the conduction-band bottom, which frees 4.44 eV. The atoms then move, by 1.8 amu^½ Å in mass-weighted distance, and give 1.33 eV to phonons, so the emission peaks at 3.12 eV. Of that relaxation, 0.38 eV is the correction for the cell's size, mostly for the ions' polarisation beyond it. The motion and its forces are only those within the cell. By the forces that set off that motion, the phonons' mean energy is 63 meV, and so the Huang–Rhys factor is 21. That makes the band 0.68 eV wide at half its height in the cold, and 0.74 eV at 300 K. The two states' parabolas cross 1.8 eV up, which is the classical barrier to capture without light. Any error in HSE06's gap passes into these energies. Stiff modes rule the phonons' mean energy, so the Huang–Rhys factor is a lower bound. The electron is taken from its band's edge, though by this method it first traps itself in this crystal, by 1.04 eV, which would lower the zero-phonon line by as much. In our tests in GaN, this method's emission peaks were 0.15 to 0.9 eV too low.", "At a charge of +3, r²SCAN's own state would be stable. It is left out, since this method can't put a further hole's energy on the same footing as the trapped first one's, so the defect may well turn positive.", "These further numbers aren't settled. States at a charge of +3 and +1 aren't counted, since this method can't put a further, loosely held hole on the same footing as the trapped first one. If they are counted, then by r²SCAN's own states, at +3, +2, +1, 0 and −1, without the trapped one, (+3/+1) lies 0.16 eV above the valence-band top, and (+1/0) lies 0.72 eV above the valence-band top.", "By this method a hole also traps itself in the perfect crystal, by 0.57 eV, so no more than the rest of its depth binds it to the defect.", "O₂ is taken as no richer than at 1000 K and 1 bar, and all else is at 0 K. With the Fermi level less than 2.68 eV below the conduction-band bottom its energy is below zero, so it would form until it had pushed the Fermi level back."]}, "run_times": {"this_property": ["Our DFT code, r²SCAN single point (14 atoms, 4×4×4 k-mesh): 5 s on 4 vCPUs (AMD EPYC).", "Our DFT code, HSE06 single point with band energies (14 atoms, 4×4×4 k-mesh, bands at 1 k-point): 31 s on 16 vCPUs (AMD EPYC).", "Our DFT code, r²SCAN single point with band energies (14 atoms, 5×5×5 k-mesh, bands at 4 k-points): 9 s on 4 vCPUs (AMD EPYC).", "Our DFT code, r²SCAN DFPT Γ-point phonons, permittivity and Born charges with their ground state (14 atoms, 4×4×4 k-mesh, further k-points of its own for the field's response): 22 s on 16 vCPUs (AMD EPYC).", "pydefect, finite-size charge corrections, 27 runs: 2 to 4 s each on 4 vCPUs (AMD EPYC), summing to 71 s.", "Our DFT code, r²SCAN single point, 6 runs (84 atoms, 1 k-point): from 24 s to 2.3 min (spin-polarised) on 4 vCPUs (Intel Xeon), summing to 8.3 min.", "Our DFT code, r²SCAN single point with band energies (14 atoms, 5×5×5 k-mesh, bands at 16 k-points): 6 s on 4 vCPUs (Intel Xeon).", "Its runs, timed or not, include those on the perfect crystal, and any on an element, but not those behind its hull of competing phases."]}}